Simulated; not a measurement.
{"formula": "C12H17NO7", "space_group": "C2", "property": "effective masses", "method": {"name": "r²SCAN+rVV10 without spin–orbit coupling or phonons, as the bare bands' conductivity masses, averaged over each edge's carriers at 300 K", "program": "The DFT code and BoltzTraP2 26.3.1"}, "notes": ["A carrier's mass is the harmonic mean over directions.", "The distance to the next band is the least at one k-point, among the states within 0.1 eV of the edge.", "A density-of-states mass gives the effective density of states at 300 K, and can lie under the conductivity mass where a band isn't parabolic.", "Values are capped at 50 mₑ. A heavier mass is only rough, and the interpolation's noise can make it far too light.", "Coordinates of k are in the reciprocal axes of the conventional cell.", "The remaining notes are on the crystal's structure and ground state.", "In a crystal of molecules, the gap in r²SCAN+rVV10 was typically 35 to 45% narrower than by G₀W₀ in our tests."], "values": {"electron_mass_mₑ": 10, "electron_masses_by_direction_mₑ": {"at 22° from the normal to the ab plane": 5.1, "along [10−1]": 18, "along b": 24}, "electron_density_of_states_mass_mₑ": 6.6, "effective_density_of_conduction_states_at_300_K_per_cm3": 4.3e+20, "conduction_bottom_at": "zone-boundary point k = (1, 0, 0)", "distance_to_the_next_conduction_band_eV": 0.01, "hole_mass_mₑ": "over 50", "hole_masses_by_direction_mₑ": {"along b": 36, "at 12° from a": "over 50", "at 12° from the normal to the ab plane": "over 50"}, "hole_density_of_states_mass_mₑ": 14, "effective_density_of_valence_states_at_300_K_per_cm3": 1.3e+21, "valence_top_at": "Γ", "distance_to_the_next_valence_band_eV": 0.01}, "structure": {"cell": {"a": 17.56, "b": 7.64, "c": 11.401, "beta": 120.61}, "sites": [["C", "4c", 0.0193, -0.0011, 0.3418], ["C", "4c", 0.0341, 0.1936, 0.3689], ["C", "4c", 0.0393, 0.4838, 0.7092], ["C", "4c", 0.0494, 0.5495, 0.3112], ["C", "4c", 0.0493, 0.2886, 0.7344], ["C", "4c", 0.0649, 0.6114, 0.9056], ["C", "4c", 0.1274, 0.4231, 0.3844], ["C", "4c", 0.1369, 0.0424, 0.751], ["C", "4c", 0.169, 0, 0.8994], ["C", "4c", 0.2051, 0.9945, 0.7132], ["C", "4c", 0.2215, 0.9814, 0.246], ["C", "4c", 0.2458, 0.4102, 0.6145], ["H", "4c", 0.0159, 0.9678, 0.2451], ["H", "4c", 0.0495, 0.2212, 0.473], ["H", "4c", 0.0516, 0.5215, 0.6281], ["H", "4c", 0.0631, 0.6245, 0.1357], ["H", "4c", 0.0589, 0.2642, 0.8362], ["H", "4c", 0.0697, 0.6713, 0.3691], ["H", "4c", 0.0733, 0.9249, 0.423], ["H", "4c", 0.1183, 0.0169, 0.9266], ["H", "4c", 0.1835, 0.8816, 0.1703], ["H", "4c", 0.179, 0.4524, 0.3612], ["H", "4c", 0.1848, 0.0436, 0.6116], ["H", "4c", 0.1906, 0.8641, 0.9198], ["H", "4c", 0.2112, 0.8525, 0.7133], ["H", "4c", 0.2252, 0.0838, 0.9645], ["H", "4c", 0.1771, 0.09, 0.2326], ["H", "4c", 0.225, 0.5279, 0.7674], ["H", "4c", 0.2314, 0.5513, 0.2129], ["O", "4c", 0.0588, 0.9483, 0.6588], ["O", "4c", 0.1062, 0.2471, 0.353], ["O", "4c", 0.1042, 0.5722, 0.8328], ["O", "4c", 0.1073, 0.6655, 0.0224], ["O", "4c", 0.1221, 0.2271, 0.7256], ["O", "4c", 0.1609, 0.4591, 0.5264], ["O", "4c", 0.2114, 0.8235, 0.42], ["N", "4c", 0.0228, 0.5803, 0.1699]], "relaxed_in": "r²SCAN+rVV10", "starting_structure": "a measured one from the Crystallography Open Database"}, "ground_state": {"method": "r²SCAN+rVV10", "program": "dft", "energy_above_hull_meV_per_atom": 209, "magnetic_order": "none"}, "notes_on_the_results": {"notes": ["Holes, whose edge lies at Γ: 35.9 mₑ along b, 56 at 12° from a and 160 at 12° from the normal to the ab plane, with a harmonic mean of 58. Their density-of-states mass, with all bands and valleys, is 14.0 mₑ. At the edge's own wavevector, the next band lies 0.09 eV lower. Among the states within 0.1 eV of the edge, that vertical distance falls to about 0.01 eV.", "The remaining notes are on the crystal's structure and ground state.", "Its volume ends 5% smaller than in the measured structure from which it began. The calculation leaves out thermal and zero-point expansion."], "on_the_method": {"known_error": "We have no test on crystals of molecules or on bands as narrow as its electrons' and holes', whose masses depend strongly on the functional, and whose real carriers often hop as small polarons."}}, "run_times": {"this_property": ["r²SCAN+rVV10 single point with band energies, 4 runs (74 atoms, 18 k-points): from 16 s (bands at 31 k-points) to 3.8 min (bands at 320 k-points) on 16 vCPUs, summing to 8.6 min.", "BoltzTraP2, band interpolation and Boltzmann transport (74 atoms, 8 bands, 90 irreducible k-points): 3 s on 4 vCPUs (AMD EPYC).", "Together these used 2.3 vCPU-hours."]}}